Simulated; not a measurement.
{"material": "amorphous Al₂Hf₂O₇ on GaN", "family": "amorphous insulators on GaN and silicon carbide", "design": {"channel": "GaN", "host": "Hf", "guest": "Al", "share": 0.5, "nitrogen": 0}, "what": "one periodic stack of amorphous Al₂Hf₂O₇ and GaN(0001), with two interfaces", "formula": "Al20Ga120Hf20H18N120O79", "method": "Quenched from the melt with the learned potential PET-MAD, and partly relaxed in r²SCAN with the channel's inner planes held. The barriers use this stack's line-up, HSE06 edges for the channel, and dielectric-dependent PBE0 edges for the vibrating glass. The channel is two mirrored halves, whose backs are capped with hydrogen and face each other across a gap.", "check_against_measurements": {"summary": "Barriers for holes were compared with 18 photoemission values from three groups, mostly of simple oxides on GaN. A change of insulator within one group's values was 0.63 eV off, against 1.03 eV for predicting no change, but among the metal oxides alone it was hardly better than predicting no change. Barriers for electrons failed the same check (1.6 eV off, no better than no change), and oxynitrides, the interface's own dipole and the other properties are unchecked.", "properties": {"barrier for holes": {"bar": "missed, with an error in a change of 0.63 eV, where 0.5 was allowed and predicting no change gives 1.03", "least_change_taken_as_resolved": "0.65 eV"}}, "failed": {"barrier for electrons": "an error in a change of 1.63 eV, against a bar of 0.50 and 1.60 for predicting no change"}}, "known_limit": "Against 12 measured cases on GaN and SiC, ten of this method's conduction edges were within about 0.8 eV, as often high as low. MgO's was about 3 eV too low, and that of an oxide of Al and Ti 1.5 eV too high. So a change in the barrier for electrons between insulators was no better than predicting none.", "caveats": ["By our own rule, a cell is partly crystallised if its cations' strongest Bragg peak is over half a perfect crystal's. Glassy ones have 0.15 to 0.4 of it, and some lie between.", "The hybrid's gaps of these glasses can miss those of real films by about 2 eV either way. Silica's is 9.9 eV against a measured 8.9 (Afanas'ev and Stesmans, 2000), and MgO's barriers on GaN are 2.3 eV for holes and 0.1 for electrons, against a measured 1.2 and 2.8 (Supardan and colleagues, 2019)."], "against_photoemission": "This very pair wasn't compared. In the check's Al₂O₃ on GaN, the insulator's conduction edge over the channel's valence edge is 0.13 eV above the median of 3 series of measurements (whose values span 0.8 eV), and the barrier for holes is within 0.1 eV of the median of 2 series of measurements (whose values span 0.8 eV). In the check's Al₀.₆₄Ti₀.₃₆O₁.₆₈ on GaN, the insulator's conduction edge over the channel's valence edge is 1.55 eV above one group's measured value, and the barrier for holes is 0.66 eV above one group's measured value. In the check's HfO₂ on GaN, the barrier for holes is 0.31 eV above the median of 2 series of measurements (whose values span 1.3 eV). This design may miss by another amount.", "quench_ps": 13.8, "partly_crystallised": false, "strongest_bragg_peak_of_the_cations": 0.201, "barriers_ev": {"electrons": 2.433, "holes": 1.056}, "r2scan_gap_at_one_k_point_ev": 2.245, "largest_force_left_ev_angstrom": 0.067, "structure_from_learned_potential": {"lattice_angstrom": [[9.567, 5.524, 0.0], [-9.567, 5.524, 0.0], [0.0, 0.0, 44.047]], "sites_fractional": [["Ga", 0.9902, 0.499, 0.6365], ["Ga", 0.1513, 0.8272, 0.6369], ["Ga", 0.9919, 0.0056, 0.6371], ["Ga", 0.1647, 0.3361, 0.6344], ["Ga", 0.3257, 0.6679, 0.6386], ["Ga", 0.3249, 0.1674, 0.6369], ["Ga", 0.491, 0.4971, 0.6363], ["Ga", 0.6636, 0.836, 0.6358], ["Ga", 0.4861, 0.9957, 0.6381], ["Ga", 0.6565, 0.3319, 0.636], ["Ga", 0.8213, 0.6623, 0.6366], ["Ga", 0.8267, 0.1723, 0.6374], ["N", 0.1593, 0.6647, 0.6225], ["N", 0.3206, 0.9967, 0.6231], ["N", 0.1603, 0.1658, 0.6217], ["N", 0.3296, 0.5056, 0.6222], ["N", 0.4936, 0.8337, 0.6237], ["N", 0.4918, 0.3322, 0.6217], ["N", 0.6574, 0.6651, 0.6221], ["N", 0.8265, 0.0058, 0.6221], ["N", 0.6554, 0.1619, 0.6232], ["N", 0.8229, 0.4973, 0.6213], ["N", 0.9885, 0.8344, 0.6235], ["N", 0.9954, 0.3348, 0.6222], ["Ga", 0.1661, 0.6662, 0.5782], ["Ga", 0.3317, 0.9996, 0.5784], ["Ga", 0.1661, 0.1661, 0.5777], ["Ga", 0.3334, 0.5016, 0.5779], ["Ga", 0.4989, 0.8334, 0.5786], ["Ga", 0.4992, 0.3333, 0.5777], ["Ga", 0.6657, 0.6662, 0.5779], ["Ga", 0.8328, 0.0012, 0.5779], ["Ga", 0.6652, 0.1655, 0.5784], ["Ga", 0.8321, 0.4997, 0.5776], ["Ga", 0.9986, 0.8337, 0.5784], ["Ga", 0.9991, 0.3335, 0.5779], ["N", 0.0, 0.5, 0.5635], ["N", 0.1667, 0.8333, 0.5635], ["N", 0.0, 0.0, 0.5635], ["N", 0.1667, 0.3333, 0.5635], ["N", 0.3333, 0.6667, 0.5635], ["N", 0.3333, 0.1667, 0.5635], ["N", 0.5, 0.5, 0.5635], ["N", 0.6667, 0.8333, 0.5635], ["N", 0.5, 0.0, 0.5635], ["N", 0.6667, 0.3333, 0.5635], ["N", 0.8333, 0.6667, 0.5635], ["N", 0.8333, 0.1667, 0.5635], ["Ga", 0.0, 0.5, 0.5191], ["Ga", 0.1667, 0.8333, 0.5191], ["Ga", 0.0, 0.0, 0.5191], ["Ga", 0.1667, 0.3333, 0.5191], ["Ga", 0.3333, 0.6667, 0.5191], ["Ga", 0.3333, 0.1667, 0.5191], ["Ga", 0.5, 0.5, 0.5191], ["Ga", 0.6667, 0.8333, 0.5191], ["Ga", 0.5, 0.0, 0.5191], ["Ga", 0.6667, 0.3333, 0.5191], ["Ga", 0.8333, 0.6667, 0.5191], ["Ga", 0.8333, 0.1667, 0.5191], ["N", 0.1667, 0.6667, 0.5045], ["N", 0.3333, 1.0, 0.5045], ["N", 0.1667, 0.1667, 0.5045], ["N", 0.3333, 0.5, 0.5045], ["N", 0.5, 0.8333, 0.5045], ["N", 0.5, 0.3333, 0.5045], ["N", 0.6667, 0.6667, 0.5045], ["N", 0.8333, 1.0, 0.5045], ["N", 0.6667, 0.1667, 0.5045], ["N", 0.8333, 0.5, 0.5045], ["N", 0.0, 0.8333, 0.5045], ["N", 1.0, 0.3333, 0.5045], ["Ga", 0.1667, 0.6667, 0.4601], ["Ga", 0.3333, 1.0, 0.4601], ["Ga", 0.1667, 0.1667, 0.4601], ["Ga", 0.3333, 0.5, 0.4601], ["Ga", 0.5, 0.8333, 0.4601], ["Ga", 0.5, 0.3333, 0.4601], ["Ga", 0.6667, 0.6667, 0.4601], ["Ga", 0.8333, 1.0, 0.4601], ["Ga", 0.6667, 0.1667, 0.4601], ["Ga", 0.8333, 0.5, 0.4601], ["Ga", 0.0, 0.8333, 0.4601], ["Ga", 1.0, 0.3333, 0.4601], ["N", 0.0, 0.5, 0.4456], ["N", 0.1667, 0.8333, 0.4456], ["N", 0.0, 0.0, 0.4456], ["N", 0.1667, 0.3333, 0.4456], ["N", 0.3333, 0.6667, 0.4456], ["N", 0.3333, 0.1667, 0.4456], ["N", 0.5, 0.5, 0.4456], ["N", 0.6667, 0.8333, 0.4456], ["N", 0.5, 0.0, 0.4456], ["N", 0.6667, 0.3333, 0.4456], ["N", 0.8333, 0.6667, 0.4456], ["N", 0.8333, 0.1667, 0.4456], ["Ga", 0.0, 0.5, 0.4011], ["Ga", 0.1667, 0.8333, 0.4011], ["Ga", 0.0, 0.0, 0.4011], ["Ga", 0.1667, 0.3333, 0.4011], ["Ga", 0.3333, 0.6667, 0.4011], ["Ga", 0.3333, 0.1667, 0.4011], ["Ga", 0.5, 0.5, 0.4011], ["Ga", 0.6667, 0.8333, 0.4011], ["Ga", 0.5, 0.0, 0.4011], ["Ga", 0.6667, 0.3333, 0.4011], ["Ga", 0.8333, 0.6667, 0.4011], ["Ga", 0.8333, 0.1667, 0.4011], ["N", 0.1667, 0.6667, 0.3866], ["N", 0.3333, 1.0, 0.3866], ["N", 0.1667, 0.1667, 0.3866], ["N", 0.3333, 0.5, 0.3866], ["N", 0.5, 0.8333, 0.3866], ["N", 0.5, 0.3333, 0.3866], ["N", 0.6667, 0.6667, 0.3866], ["N", 0.8333, 1.0, 0.3866], ["N", 0.6667, 0.1667, 0.3866], ["N", 0.8333, 0.5, 0.3866], ["N", 0.0, 0.8333, 0.3866], ["N", 1.0, 0.3333, 0.3866], ["H", 0.3333, 1.0, 0.3634], ["H", 0.1667, 0.1667, 0.3634], ["H", 0.3333, 0.5, 0.3634], ["H", 0.5, 0.8333, 0.3634], ["H", 0.6667, 0.6667, 0.3634], ["H", 0.6667, 0.1667, 0.3634], ["H", 0.8333, 0.5, 0.3634], ["H", 0.0, 0.8333, 0.3634], ["H", 1.0, 0.3333, 0.3634], ["Ga", 0.0069, 0.5016, 0.9999], ["Ga", 0.1691, 0.8354, 0.0008], ["Ga", 0.001, 0.9968, 0.002], ["Ga", 0.1702, 0.3373, 0.0003], ["Ga", 0.338, 0.6687, 0.0001], ["Ga", 0.3331, 0.1705, 0.9995], ["Ga", 0.5113, 0.5076, 0.9988], ["Ga", 0.6723, 0.8381, 0.9976], ["Ga", 0.501, 0.0057, 0.0009], ["Ga", 0.6676, 0.3346, 0.0019], ["Ga", 0.8374, 0.6665, 0.0022], ["Ga", 0.8396, 0.1709, 0.0013], ["N", 0.1717, 0.6695, 0.0145], ["N", 0.3334, 0.0034, 0.0149], ["N", 0.166, 0.1685, 0.0149], ["N", 0.3412, 0.5037, 0.0135], ["N", 0.5041, 0.838, 0.0133], ["N", 0.5015, 0.337, 0.0145], ["N", 0.6731, 0.6743, 0.015], ["N", 0.8354, 0.0011, 0.0145], ["N", 0.6688, 0.1684, 0.0149], ["N", 0.8374, 0.4978, 0.0151], ["N", 0.0036, 0.8322, 0.016], ["N", 0.0054, 0.3363, 0.0157], ["Ga", 0.1672, 0.6669, 0.0589], ["Ga", 0.3331, 0.0006, 0.0591], ["Ga", 0.1668, 0.1672, 0.059], ["Ga", 0.3348, 0.5004, 0.0585], ["Ga", 0.5011, 0.8339, 0.0583], ["Ga", 0.4997, 0.334, 0.0588], ["Ga", 0.6672, 0.668, 0.0589], ["Ga", 0.833, 0.9995, 0.0588], ["Ga", 0.667, 0.1669, 0.0593], ["Ga", 0.8342, 0.4995, 0.0593], ["Ga", 0.0006, 0.8331, 0.0598], ["Ga", 0.0009, 0.3338, 0.0593], ["N", 0.0, 0.5, 0.0735], ["N", 0.1667, 0.8333, 0.0735], ["N", 0.0, 0.0, 0.0735], ["N", 0.1667, 0.3333, 0.0735], ["N", 0.3333, 0.6667, 0.0735], ["N", 0.3333, 0.1667, 0.0735], ["N", 0.5, 0.5, 0.0735], ["N", 0.6667, 0.8333, 0.0735], ["N", 0.5, 0.0, 0.0735], ["N", 0.6667, 0.3333, 0.0735], ["N", 0.8333, 0.6667, 0.0735], ["N", 0.8333, 0.1667, 0.0735], ["Ga", 0.0, 0.5, 0.1179], ["Ga", 0.1667, 0.8333, 0.1179], ["Ga", 0.0, 0.0, 0.1179], ["Ga", 0.1667, 0.3333, 0.1179], ["Ga", 0.3333, 0.6667, 0.1179], ["Ga", 0.3333, 0.1667, 0.1179], ["Ga", 0.5, 0.5, 0.1179], ["Ga", 0.6667, 0.8333, 0.1179], ["Ga", 0.5, 0.0, 0.1179], ["Ga", 0.6667, 0.3333, 0.1179], ["Ga", 0.8333, 0.6667, 0.1179], ["Ga", 0.8333, 0.1667, 0.1179], ["N", 0.1667, 0.6667, 0.1325], ["N", 0.3333, 1.0, 0.1325], ["N", 0.1667, 0.1667, 0.1325], ["N", 0.3333, 0.5, 0.1325], ["N", 0.5, 0.8333, 0.1325], ["N", 0.5, 0.3333, 0.1325], ["N", 0.6667, 0.6667, 0.1325], ["N", 0.8333, 1.0, 0.1325], ["N", 0.6667, 0.1667, 0.1325], ["N", 0.8333, 0.5, 0.1325], ["N", 0.0, 0.8333, 0.1325], ["N", 1.0, 0.3333, 0.1325], ["Ga", 0.1667, 0.6667, 0.1769], ["Ga", 0.3333, 1.0, 0.1769], ["Ga", 0.1667, 0.1667, 0.1769], ["Ga", 0.3333, 0.5, 0.1769], ["Ga", 0.5, 0.8333, 0.1769], ["Ga", 0.5, 0.3333, 0.1769], ["Ga", 0.6667, 0.6667, 0.1769], ["Ga", 0.8333, 1.0, 0.1769], ["Ga", 0.6667, 0.1667, 0.1769], ["Ga", 0.8333, 0.5, 0.1769], ["Ga", 0.0, 0.8333, 0.1769], ["Ga", 1.0, 0.3333, 0.1769], ["N", 0.0, 0.5, 0.1914], ["N", 0.1667, 0.8333, 0.1914], ["N", 0.0, 0.0, 0.1914], ["N", 0.1667, 0.3333, 0.1914], ["N", 0.3333, 0.6667, 0.1914], ["N", 0.3333, 0.1667, 0.1914], ["N", 0.5, 0.5, 0.1914], ["N", 0.6667, 0.8333, 0.1914], ["N", 0.5, 0.0, 0.1914], ["N", 0.6667, 0.3333, 0.1914], ["N", 0.8333, 0.6667, 0.1914], ["N", 0.8333, 0.1667, 0.1914], ["Ga", 0.0, 0.5, 0.2359], ["Ga", 0.1667, 0.8333, 0.2359], ["Ga", 0.0, 0.0, 0.2359], ["Ga", 0.1667, 0.3333, 0.2359], ["Ga", 0.3333, 0.6667, 0.2359], ["Ga", 0.3333, 0.1667, 0.2359], ["Ga", 0.5, 0.5, 0.2359], ["Ga", 0.6667, 0.8333, 0.2359], ["Ga", 0.5, 0.0, 0.2359], ["Ga", 0.6667, 0.3333, 0.2359], ["Ga", 0.8333, 0.6667, 0.2359], ["Ga", 0.8333, 0.1667, 0.2359], ["N", 0.1667, 0.6667, 0.2504], ["N", 0.3333, 1.0, 0.2504], ["N", 0.1667, 0.1667, 0.2504], ["N", 0.3333, 0.5, 0.2504], ["N", 0.5, 0.8333, 0.2504], ["N", 0.5, 0.3333, 0.2504], ["N", 0.6667, 0.6667, 0.2504], ["N", 0.8333, 1.0, 0.2504], ["N", 0.6667, 0.1667, 0.2504], ["N", 0.8333, 0.5, 0.2504], ["N", 0.0, 0.8333, 0.2504], ["N", 1.0, 0.3333, 0.2504], ["H", 0.3333, 1.0, 0.2735], ["H", 0.1667, 0.1667, 0.2735], ["H", 0.3333, 0.5, 0.2735], ["H", 0.5, 0.8333, 0.2735], ["H", 0.6667, 0.6667, 0.2735], ["H", 0.6667, 0.1667, 0.2735], ["H", 0.8333, 0.5, 0.2735], ["H", 0.0, 0.8333, 0.2735], ["H", 1.0, 0.3333, 0.2735], ["O", 0.3614, 0.3789, 0.785], ["Al", 0.8342, 0.9381, 0.7018], ["Hf", 0.816, 0.6147, 0.8756], ["O", 0.3422, 0.196, 0.6786], ["O", 0.7488, 0.0823, 0.7827], ["O", 0.0292, 0.7478, 0.8876], ["O", 0.0294, 0.0871, 0.8515], ["O", 0.4786, 0.0189, 0.9586], ["O", 0.0259, 0.2105, 0.7843], ["O", 0.6403, 0.3019, 0.6779], ["O", 0.481, 0.4899, 0.6788], ["Hf", 0.5328, 0.3991, 0.7683], ["O", 0.8788, 0.2439, 0.8364], ["Hf", 0.2011, 0.3531, 0.7608], ["O", 0.1871, 0.8578, 0.7812], ["O", 0.6, 0.8462, 0.9013], ["O", 0.1413, 0.4005, 0.8376], ["O", 0.3214, 0.6947, 0.6807], ["O", 0.21, 0.2988, 0.8996], ["Hf", 0.2143, 0.4941, 0.9256], ["Al", 0.3273, 0.3374, 0.7002], ["O", 0.5726, 0.1569, 0.8525], ["O", 0.1294, 0.6555, 0.8327], ["O", 0.0396, 0.3827, 0.7316], ["Al", 0.073, 0.7519, 0.811], ["Hf", 0.1172, 0.9772, 0.8621], ["O", 0.1217, 0.786, 0.679], ["Hf", 0.6008, 0.6833, 0.922], ["O", 0.2911, 0.968, 0.7285], ["Hf", 0.824, 0.7343, 0.7661], ["O", 0.3204, 0.1778, 0.9585], ["O", 0.714, 0.696, 0.8567], ["O", 0.3101, 0.1614, 0.8616], ["Hf", 0.6328, 0.6512, 0.704], ["O", 0.6903, 0.1776, 0.9198], ["O", 0.4456, 0.2994, 0.7292], ["Al", 0.1235, 0.9055, 0.7482], ["Hf", 0.3325, 0.8328, 0.9357], ["O", 0.842, 0.1825, 0.9603], ["O", 0.016, 0.7304, 0.7336], ["O", 0.1295, 0.9957, 0.909], ["O", 0.5383, 0.7385, 0.7257], ["O", 0.0005, 0.9429, 0.7644], ["O", 0.3499, 0.7174, 0.8599], ["Al", 0.6609, 0.1669, 0.767], ["O", 0.504, 0.0011, 0.77], ["O", 0.2688, 0.917, 0.8583], ["O", 0.1819, 0.3435, 0.958], ["O", 0.5739, 0.5468, 0.9587], ["Hf", 0.5816, 0.8779, 0.7954], ["O", 0.012, 0.9744, 0.9606], ["Al", 0.3633, 0.6482, 0.7167], ["O", 0.8456, 0.2174, 0.6796], ["Hf", 0.0165, 0.2299, 0.7028], ["Hf", 0.0048, 0.2266, 0.8712], ["O", 0.977, 0.0418, 0.6781], ["O", 0.8065, 0.4884, 0.844], ["O", 0.1713, 0.2182, 0.7268], ["Hf", 0.2874, 0.5987, 0.8221], ["O", 0.9607, 0.1141, 0.9163], ["O", 0.4625, 0.2098, 0.9057], ["Al", 0.9502, 0.6412, 0.6968], ["Hf", 0.015, 0.5335, 0.7544], ["Hf", 0.759, 0.0337, 0.9245], ["O", 0.6758, 0.8524, 0.9554], ["O", 0.6624, 0.2076, 0.7278], ["O", 0.4664, 0.4455, 0.847], ["O", 0.7537, 0.858, 0.7829], ["O", 0.6777, 0.5575, 0.7988], ["O", 0.8545, 0.6491, 0.9613], ["O", 0.1593, 0.4964, 0.783], ["O", 0.1862, 0.3378, 0.6758], ["O", 0.1693, 0.8265, 0.9574], ["O", 0.9295, 0.6297, 0.7867], ["O", 0.8074, 0.6444, 0.6786], ["Al", 0.7098, 0.1295, 0.8493], ["O", 0.6155, 0.506, 0.9043], ["Al", 0.7028, 0.5054, 0.9404], ["O", 0.9493, 0.494, 0.6771], ["O", 0.4015, 0.5472, 0.908], ["Al", 0.89, 0.0418, 0.7701], ["Al", 0.5933, 0.5965, 0.8297], ["O", 0.7912, 0.0981, 0.8803], ["Hf", 0.8753, 0.3592, 0.9309], ["O", 0.0012, 0.8296, 0.8317], ["Al", 0.0031, 0.3341, 0.808], ["Al", 0.5022, 0.8645, 0.8722], ["Hf", 0.4107, 0.3541, 0.8851], ["Al", 0.1907, 0.7371, 0.8699], ["O", 0.8296, 0.4981, 0.9146], ["O", 0.6944, 0.8342, 0.6769], ["O", 0.328, 0.4798, 0.7258], ["Hf", 0.4753, 0.1588, 0.7052], ["O", 0.4359, 0.9489, 0.8982], ["O", 0.0295, 0.4855, 0.959], ["O", 0.2103, 0.6745, 0.9076], ["O", 0.3417, 0.6747, 0.9571], ["O", 0.6037, 0.9437, 0.8384], ["Hf", 0.9952, 0.8133, 0.9319], ["Al", 0.544, 0.1781, 0.936], ["Al", 0.4183, 0.0859, 0.8727], ["O", 0.8572, 0.4789, 0.726], ["O", 0.8974, 0.3931, 0.7875], ["Al", 0.7882, 0.4602, 0.8052], ["O", 0.6571, 0.3382, 0.9586], ["O", 0.3662, 0.7645, 0.7914], ["Hf", 0.1498, 0.1556, 0.9358], ["O", 0.4335, 0.9809, 0.6802], ["O", 0.0262, 0.3893, 0.9025], ["O", 0.8713, 0.0658, 0.7298], ["O", 0.5015, 0.6722, 0.814], ["O", 0.8114, 0.7605, 0.9133], ["Al", 0.3343, 0.8634, 0.7641], ["O", 0.2694, 0.7277, 0.7337], ["Al", 0.7962, 0.3369, 0.6987], ["O", 0.6375, 0.3055, 0.7852], ["O", 0.819, 0.8011, 0.7234], ["O", 0.6575, 0.5663, 0.7426], ["Al", 0.2816, 0.8306, 0.6979]]}, "structure_after_r2scan": {"lattice_angstrom": [[9.567, 5.524, 0.0], [-9.567, 5.524, 0.0], [0.0, 0.0, 44.047]], "sites_fractional": [["Ga", 0.9935, 0.4977, 0.6362], ["Ga", 0.1547, 0.826, 0.637], ["Ga", 0.9955, 0.0039, 0.6369], ["Ga", 0.168, 0.3344, 0.6346], ["Ga", 0.3288, 0.666, 0.6384], ["Ga", 0.3285, 0.1657, 0.6366], ["Ga", 0.4948, 0.4959, 0.6363], ["Ga", 0.6669, 0.8341, 0.6362], ["Ga", 0.4895, 0.9941, 0.6377], ["Ga", 0.6601, 0.3306, 0.6359], ["Ga", 0.8246, 0.6606, 0.6369], ["Ga", 0.8304, 0.1707, 0.6375], ["N", 0.1627, 0.6639, 0.6223], ["N", 0.3236, 0.9952, 0.6229], ["N", 0.1637, 0.1647, 0.6215], ["N", 0.3328, 0.504, 0.6222], ["N", 0.497, 0.8319, 0.6236], ["N", 0.4953, 0.3311, 0.6215], ["N", 0.6609, 0.6639, 0.6222], ["N", 0.8295, 0.0041, 0.6221], ["N", 0.659, 0.1607, 0.623], ["N", 0.826, 0.4963, 0.6212], ["N", 0.9917, 0.8328, 0.6234], ["N", 0.9989, 0.3335, 0.6221], ["Ga", 0.1665, 0.6661, 0.5782], ["Ga", 0.3319, 0.9994, 0.5784], ["Ga", 0.1664, 0.166, 0.5777], ["Ga", 0.3338, 0.5015, 0.578], ["Ga", 0.4995, 0.8332, 0.5787], ["Ga", 0.4997, 0.3333, 0.5777], ["Ga", 0.6661, 0.6661, 0.5781], ["Ga", 0.833, 0.0011, 0.5781], ["Ga", 0.6657, 0.1655, 0.5784], ["Ga", 0.8323, 0.4996, 0.5776], ["Ga", 0.9989, 0.8334, 0.5786], ["Ga", 0.9997, 0.3335, 0.578], ["N", 0.0, 0.5, 0.5635], ["N", 0.1667, 0.8333, 0.5635], ["N", 0.0, 0.0, 0.5635], ["N", 0.1667, 0.3333, 0.5635], ["N", 0.3333, 0.6667, 0.5635], ["N", 0.3333, 0.1667, 0.5635], ["N", 0.5, 0.5, 0.5635], ["N", 0.6667, 0.8333, 0.5635], ["N", 0.5, 0.0, 0.5635], ["N", 0.6667, 0.3333, 0.5635], ["N", 0.8333, 0.6667, 0.5635], ["N", 0.8333, 0.1667, 0.5635], ["Ga", 0.0, 0.5, 0.5191], ["Ga", 0.1667, 0.8333, 0.5191], ["Ga", 0.0, 0.0, 0.5191], ["Ga", 0.1667, 0.3333, 0.5191], ["Ga", 0.3333, 0.6667, 0.5191], ["Ga", 0.3333, 0.1667, 0.5191], ["Ga", 0.5, 0.5, 0.5191], ["Ga", 0.6667, 0.8333, 0.5191], ["Ga", 0.5, 0.0, 0.5191], ["Ga", 0.6667, 0.3333, 0.5191], ["Ga", 0.8333, 0.6667, 0.5191], ["Ga", 0.8333, 0.1667, 0.5191], ["N", 0.1667, 0.6667, 0.5045], ["N", 0.3333, 1.0, 0.5045], ["N", 0.1667, 0.1667, 0.5045], ["N", 0.3333, 0.5, 0.5045], ["N", 0.5, 0.8333, 0.5045], ["N", 0.5, 0.3333, 0.5045], ["N", 0.6667, 0.6667, 0.5045], ["N", 0.8333, 1.0, 0.5045], ["N", 0.6667, 0.1667, 0.5045], ["N", 0.8333, 0.5, 0.5045], ["N", 0.0, 0.8333, 0.5045], ["N", 1.0, 0.3333, 0.5045], ["Ga", 0.1667, 0.6667, 0.4601], ["Ga", 0.3333, 1.0, 0.4601], ["Ga", 0.1667, 0.1667, 0.4601], ["Ga", 0.3333, 0.5, 0.4601], ["Ga", 0.5, 0.8333, 0.4601], ["Ga", 0.5, 0.3333, 0.4601], ["Ga", 0.6667, 0.6667, 0.4601], ["Ga", 0.8333, 1.0, 0.4601], ["Ga", 0.6667, 0.1667, 0.4601], ["Ga", 0.8333, 0.5, 0.4601], ["Ga", 0.0, 0.8333, 0.4601], ["Ga", 1.0, 0.3333, 0.4601], ["N", 0.0, 0.5, 0.4456], ["N", 0.1667, 0.8333, 0.4456], ["N", 0.0, 0.0, 0.4456], ["N", 0.1667, 0.3333, 0.4456], ["N", 0.3333, 0.6667, 0.4456], ["N", 0.3333, 0.1667, 0.4456], ["N", 0.5, 0.5, 0.4456], ["N", 0.6667, 0.8333, 0.4456], ["N", 0.5, 0.0, 0.4456], ["N", 0.6667, 0.3333, 0.4456], ["N", 0.8333, 0.6667, 0.4456], ["N", 0.8333, 0.1667, 0.4456], ["Ga", 0.0, 0.5, 0.4011], ["Ga", 0.1667, 0.8333, 0.4011], ["Ga", 0.0, 0.0, 0.4011], ["Ga", 0.1667, 0.3333, 0.4011], ["Ga", 0.3333, 0.6667, 0.4011], ["Ga", 0.3333, 0.1667, 0.4011], ["Ga", 0.5, 0.5, 0.4011], ["Ga", 0.6667, 0.8333, 0.4011], ["Ga", 0.5, 0.0, 0.4011], ["Ga", 0.6667, 0.3333, 0.4011], ["Ga", 0.8333, 0.6667, 0.4011], ["Ga", 0.8333, 0.1667, 0.4011], ["N", 0.1667, 0.6667, 0.3866], ["N", 0.3333, 1.0, 0.3866], ["N", 0.1667, 0.1667, 0.3866], ["N", 0.3333, 0.5, 0.3866], ["N", 0.5, 0.8333, 0.3866], ["N", 0.5, 0.3333, 0.3866], ["N", 0.6667, 0.6667, 0.3866], ["N", 0.8333, 1.0, 0.3866], ["N", 0.6667, 0.1667, 0.3866], ["N", 0.8333, 0.5, 0.3866], ["N", 0.0, 0.8333, 0.3866], ["N", 1.0, 0.3333, 0.3866], ["H", 0.3333, 1.0, 0.3634], ["H", 0.1667, 0.1667, 0.3634], ["H", 0.3333, 0.5, 0.3634], ["H", 0.5, 0.8333, 0.3634], ["H", 0.6667, 0.6667, 0.3634], ["H", 0.6667, 0.1667, 0.3634], ["H", 0.8333, 0.5, 0.3634], ["H", 0.0, 0.8333, 0.3634], ["H", 1.0, 0.3333, 0.3634], ["Ga", 0.0086, 0.5012, 0.0001], ["Ga", 0.1714, 0.8347, 0.0003], ["Ga", 0.0028, 0.9959, 0.0015], ["Ga", 0.1714, 0.3362, 0.0001], ["Ga", 0.3397, 0.6674, 0.0001], ["Ga", 0.3351, 0.1698, 0.9993], ["Ga", 0.5136, 0.5064, 0.9986], ["Ga", 0.6738, 0.8373, 0.9978], ["Ga", 0.503, 0.0048, 0.0008], ["Ga", 0.6696, 0.3334, 0.0018], ["Ga", 0.8392, 0.6661, 0.0019], ["Ga", 0.8415, 0.1698, 0.0012], ["N", 0.1738, 0.6693, 0.0145], ["N", 0.3354, 0.0027, 0.0147], ["N", 0.1676, 0.1677, 0.0147], ["N", 0.343, 0.5026, 0.0134], ["N", 0.5056, 0.8371, 0.0134], ["N", 0.5036, 0.3362, 0.0144], ["N", 0.6749, 0.6737, 0.0149], ["N", 0.8375, 0.0003, 0.0145], ["N", 0.6708, 0.1676, 0.0149], ["N", 0.8387, 0.4974, 0.0151], ["N", 0.0059, 0.8316, 0.0156], ["N", 0.007, 0.3356, 0.0157], ["Ga", 0.1674, 0.667, 0.0588], ["Ga", 0.3332, 0.0005, 0.0588], ["Ga", 0.1668, 0.1671, 0.0588], ["Ga", 0.3349, 0.5002, 0.0583], ["Ga", 0.5012, 0.8339, 0.0583], ["Ga", 0.4999, 0.3339, 0.0587], ["Ga", 0.6675, 0.668, 0.0588], ["Ga", 0.8333, 0.9994, 0.0587], ["Ga", 0.6671, 0.1668, 0.0592], ["Ga", 0.8343, 0.4995, 0.0592], ["Ga", 0.0009, 0.8331, 0.0595], ["Ga", 0.0011, 0.3337, 0.0592], ["N", 0.0, 0.5, 0.0735], ["N", 0.1667, 0.8333, 0.0735], ["N", 0.0, 0.0, 0.0735], ["N", 0.1667, 0.3333, 0.0735], ["N", 0.3333, 0.6667, 0.0735], ["N", 0.3333, 0.1667, 0.0735], ["N", 0.5, 0.5, 0.0735], ["N", 0.6667, 0.8333, 0.0735], ["N", 0.5, 0.0, 0.0735], ["N", 0.6667, 0.3333, 0.0735], ["N", 0.8333, 0.6667, 0.0735], ["N", 0.8333, 0.1667, 0.0735], ["Ga", 0.0, 0.5, 0.1179], ["Ga", 0.1667, 0.8333, 0.1179], ["Ga", 0.0, 0.0, 0.1179], ["Ga", 0.1667, 0.3333, 0.1179], ["Ga", 0.3333, 0.6667, 0.1179], ["Ga", 0.3333, 0.1667, 0.1179], ["Ga", 0.5, 0.5, 0.1179], ["Ga", 0.6667, 0.8333, 0.1179], ["Ga", 0.5, 0.0, 0.1179], ["Ga", 0.6667, 0.3333, 0.1179], ["Ga", 0.8333, 0.6667, 0.1179], ["Ga", 0.8333, 0.1667, 0.1179], ["N", 0.1667, 0.6667, 0.1325], ["N", 0.3333, 1.0, 0.1325], ["N", 0.1667, 0.1667, 0.1325], ["N", 0.3333, 0.5, 0.1325], ["N", 0.5, 0.8333, 0.1325], ["N", 0.5, 0.3333, 0.1325], ["N", 0.6667, 0.6667, 0.1325], ["N", 0.8333, 1.0, 0.1325], ["N", 0.6667, 0.1667, 0.1325], ["N", 0.8333, 0.5, 0.1325], ["N", 0.0, 0.8333, 0.1325], ["N", 1.0, 0.3333, 0.1325], ["Ga", 0.1667, 0.6667, 0.1769], ["Ga", 0.3333, 1.0, 0.1769], ["Ga", 0.1667, 0.1667, 0.1769], ["Ga", 0.3333, 0.5, 0.1769], ["Ga", 0.5, 0.8333, 0.1769], ["Ga", 0.5, 0.3333, 0.1769], ["Ga", 0.6667, 0.6667, 0.1769], ["Ga", 0.8333, 1.0, 0.1769], ["Ga", 0.6667, 0.1667, 0.1769], ["Ga", 0.8333, 0.5, 0.1769], ["Ga", 0.0, 0.8333, 0.1769], ["Ga", 1.0, 0.3333, 0.1769], ["N", 0.0, 0.5, 0.1914], ["N", 0.1667, 0.8333, 0.1914], ["N", 0.0, 0.0, 0.1914], ["N", 0.1667, 0.3333, 0.1914], ["N", 0.3333, 0.6667, 0.1914], ["N", 0.3333, 0.1667, 0.1914], ["N", 0.5, 0.5, 0.1914], ["N", 0.6667, 0.8333, 0.1914], ["N", 0.5, 0.0, 0.1914], ["N", 0.6667, 0.3333, 0.1914], ["N", 0.8333, 0.6667, 0.1914], ["N", 0.8333, 0.1667, 0.1914], ["Ga", 0.0, 0.5, 0.2359], ["Ga", 0.1667, 0.8333, 0.2359], ["Ga", 0.0, 0.0, 0.2359], ["Ga", 0.1667, 0.3333, 0.2359], ["Ga", 0.3333, 0.6667, 0.2359], ["Ga", 0.3333, 0.1667, 0.2359], ["Ga", 0.5, 0.5, 0.2359], ["Ga", 0.6667, 0.8333, 0.2359], ["Ga", 0.5, 0.0, 0.2359], ["Ga", 0.6667, 0.3333, 0.2359], ["Ga", 0.8333, 0.6667, 0.2359], ["Ga", 0.8333, 0.1667, 0.2359], ["N", 0.1667, 0.6667, 0.2504], ["N", 0.3333, 1.0, 0.2504], ["N", 0.1667, 0.1667, 0.2504], ["N", 0.3333, 0.5, 0.2504], ["N", 0.5, 0.8333, 0.2504], ["N", 0.5, 0.3333, 0.2504], ["N", 0.6667, 0.6667, 0.2504], ["N", 0.8333, 1.0, 0.2504], ["N", 0.6667, 0.1667, 0.2504], ["N", 0.8333, 0.5, 0.2504], ["N", 0.0, 0.8333, 0.2504], ["N", 1.0, 0.3333, 0.2504], ["H", 0.3333, 1.0, 0.2735], ["H", 0.1667, 0.1667, 0.2735], ["H", 0.3333, 0.5, 0.2735], ["H", 0.5, 0.8333, 0.2735], ["H", 0.6667, 0.6667, 0.2735], ["H", 0.6667, 0.1667, 0.2735], ["H", 0.8333, 0.5, 0.2735], ["H", 0.0, 0.8333, 0.2735], ["H", 1.0, 0.3333, 0.2735], ["O", 0.3695, 0.3646, 0.7846], ["Al", 0.8408, 0.9327, 0.7017], ["Hf", 0.8233, 0.6077, 0.8755], ["O", 0.3488, 0.1911, 0.6782], ["O", 0.7565, 0.0755, 0.7818], ["O", 0.0363, 0.744, 0.8872], ["O", 0.0414, 0.0894, 0.8513], ["O", 0.4853, 0.0161, 0.9584], ["O", 0.0336, 0.2044, 0.7839], ["O", 0.6464, 0.2974, 0.6775], ["O", 0.4866, 0.4857, 0.6786], ["Hf", 0.5428, 0.3903, 0.7682], ["O", 0.8845, 0.237, 0.8355], ["Hf", 0.2112, 0.3456, 0.7612], ["O", 0.1937, 0.8512, 0.7804], ["O", 0.6069, 0.8414, 0.9008], ["O", 0.1465, 0.3965, 0.8374], ["O", 0.3249, 0.689, 0.6805], ["O", 0.2171, 0.2975, 0.8997], ["Hf", 0.2218, 0.4906, 0.9253], ["Al", 0.334, 0.331, 0.7002], ["O", 0.5808, 0.1542, 0.8519], ["O", 0.1389, 0.6535, 0.8322], ["O", 0.0492, 0.3794, 0.7311], ["Al", 0.0809, 0.7485, 0.8107], ["Hf", 0.1274, 0.9776, 0.8616], ["O", 0.1256, 0.7805, 0.6788], ["Hf", 0.6082, 0.6811, 0.9222], ["O", 0.2975, 0.9605, 0.7278], ["Hf", 0.8318, 0.7283, 0.766], ["O", 0.3234, 0.1759, 0.9585], ["O", 0.7229, 0.6879, 0.8556], ["O", 0.3202, 0.161, 0.8612], ["Hf", 0.6356, 0.6456, 0.7048], ["O", 0.6993, 0.1766, 0.9193], ["O", 0.4542, 0.294, 0.7287], ["Al", 0.1306, 0.9009, 0.7479], ["Hf", 0.3391, 0.8294, 0.9354], ["O", 0.8477, 0.1796, 0.9602], ["O", 0.0195, 0.7271, 0.7333], ["O", 0.135, 0.993, 0.9085], ["O", 0.5395, 0.733, 0.7258], ["O", 0.0081, 0.939, 0.7637], ["O", 0.359, 0.7145, 0.8596], ["Al", 0.6676, 0.1575, 0.766], ["O", 0.5113, 0.9922, 0.7684], ["O", 0.2781, 0.9157, 0.8582], ["O", 0.1845, 0.341, 0.958], ["O", 0.5796, 0.5426, 0.9587], ["Hf", 0.589, 0.8714, 0.7949], ["O", 0.0166, 0.9719, 0.9603], ["Al", 0.3646, 0.6394, 0.7165], ["O", 0.8538, 0.2147, 0.6794], ["Hf", 0.024, 0.2253, 0.7032], ["Hf", 0.0095, 0.2233, 0.8712], ["O", 0.9829, 0.0366, 0.6778], ["O", 0.816, 0.483, 0.8438], ["O", 0.1794, 0.2121, 0.7264], ["Hf", 0.2966, 0.5939, 0.8222], ["O", 0.9661, 0.111, 0.9161], ["O", 0.4707, 0.207, 0.9056], ["Al", 0.9533, 0.6355, 0.6971], ["Hf", 0.0272, 0.5308, 0.7542], ["Hf", 0.7647, 0.0304, 0.9241], ["O", 0.6787, 0.8493, 0.9555], ["O", 0.6695, 0.2006, 0.7268], ["O", 0.4654, 0.4462, 0.8473], ["O", 0.7622, 0.8517, 0.7827], ["O", 0.6834, 0.5464, 0.7989], ["O", 0.8593, 0.6476, 0.9611], ["O", 0.1715, 0.4907, 0.7825], ["O", 0.1926, 0.3329, 0.6757], ["O", 0.1763, 0.8251, 0.9569], ["O", 0.9374, 0.6252, 0.7866], ["O", 0.811, 0.6402, 0.6786], ["Al", 0.716, 0.124, 0.8485], ["O", 0.6223, 0.5027, 0.9041], ["Al", 0.7089, 0.502, 0.9404], ["O", 0.9526, 0.4905, 0.6766], ["O", 0.4093, 0.5441, 0.9082], ["Al", 0.8981, 0.0348, 0.7699], ["Al", 0.5994, 0.5897, 0.8292], ["O", 0.7954, 0.0914, 0.8797], ["Hf", 0.883, 0.3575, 0.9311], ["O", 0.0138, 0.8317, 0.8307], ["Al", 0.0115, 0.3285, 0.8078], ["Al", 0.5102, 0.8618, 0.8719], ["Hf", 0.4179, 0.3529, 0.8851], ["Al", 0.1992, 0.735, 0.8694], ["O", 0.8368, 0.496, 0.9148], ["O", 0.6998, 0.8292, 0.677], ["O", 0.3359, 0.4731, 0.7257], ["Hf", 0.4818, 0.1531, 0.7048], ["O", 0.4448, 0.9459, 0.8982], ["O", 0.0331, 0.4859, 0.9594], ["O", 0.2182, 0.6723, 0.9071], ["O", 0.3474, 0.672, 0.9571], ["O", 0.6093, 0.9388, 0.8376], ["Hf", 0.0006, 0.8104, 0.9313], ["Al", 0.5529, 0.1745, 0.9356], ["Al", 0.4274, 0.0846, 0.8724], ["O", 0.8668, 0.4739, 0.7261], ["O", 0.9113, 0.3924, 0.7874], ["Al", 0.7985, 0.4546, 0.805], ["O", 0.6635, 0.3345, 0.9585], ["O", 0.373, 0.7587, 0.7911], ["Hf", 0.1546, 0.1524, 0.9354], ["O", 0.4368, 0.9748, 0.6794], ["O", 0.0326, 0.3858, 0.9027], ["O", 0.8793, 0.0606, 0.7296], ["O", 0.5104, 0.6666, 0.8125], ["O", 0.8174, 0.7572, 0.9128], ["Al", 0.3406, 0.8552, 0.7638], ["O", 0.2686, 0.7165, 0.7336], ["Al", 0.8026, 0.3326, 0.6986], ["O", 0.6492, 0.2975, 0.7843], ["O", 0.8221, 0.7955, 0.7235], ["O", 0.6634, 0.5602, 0.7428], ["Al", 0.2855, 0.8249, 0.6977]]}, "definitions": "The barrier for holes is the channel's valence edge less the insulator's, and that for electrons is the insulator's conduction edge less the channel's. By our own rule, the glass's valence edge passes over one filled level for every 20 anions, which in oxides usually puts it 0.2 to 0.7 eV under the highest, and with nitrogen can put it further. Its conduction edge passes over up to as many empty levels that are spread over fewer than ten atoms.", "run_times": ["r²SCAN and HSE06 on the channel's crystal (4 atoms): 11 s on 16 vCPUs (Intel Xeon).", "melt, quench and vibrations of the glass with PET-MAD, 6 runs (110 atoms): 1,183 to 3,055 s each on 4 vCPUs (AMD EPYC, Intel Xeon).", "r²SCAN relaxation of the glass in the DFT code, 6 runs (110 atoms): 103 to 421 s each on 16 vCPUs (AMD EPYC, Intel Xeon).", "levels of the glass in the DFT code, once with HSE06 and twice with dielectric-dependent PBE0, 6 runs (110 atoms): 289 to 497 s each on 16 vCPUs (AMD EPYC).", "melt and quench of the insulator on the channel with PET-MAD, 10 runs (287 atoms): 749 to 2,307 s each on 16 vCPUs (AMD EPYC, Intel Xeon).", "r²SCAN relaxation of the stack in the DFT code, 10 runs (377 atoms): 410 to 819 s each on 16 vCPUs (AMD EPYC, Intel Xeon)."]}